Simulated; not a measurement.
{"formula": "SrCu2F11", "space_group": "I4/mcm", "property": "a calculation that gave no result", "of": {"calculation": "a fit to the energies of spin orders", "settings": {"transition": "Néel"}}, "method": {"name": "a fit to the energies of spin orders, for the crystal as relaxed in r²SCAN", "program": "The DFT code for the ground state"}, "notes": ["The remaining notes are on the crystal's structure and ground state.", "DFT overbinds the F₃⁻ ion. In our test of the free ion, F⁻ and F₂ bind by 1.03 eV in CCSD(T), but by 1.76 in r²SCAN and 1.24 in HSE06. So a crystal that holds it can seem more stable than it is, by about that difference for each ion. In our tests on three salts of Br₃⁻ and I₃⁻, which are measured from the solid halogens, r²SCAN and HSE06 differed by under 0.1 eV, against 0.6 to 0.7 for those of F₃⁻.", "r²SCAN can choose the wrong magnetic order, or give one to a crystal that really has none."], "caution": "Some of these results are doubtful; see the notes after them.", "structure": {"cell": {"a": 8.954, "c": 10.492}, "sites": [["Sr", "4a", 0, 0, 0.25], ["Cu", "8h", 0.2057, 0.7057, 0], ["F", "4d", 0, 0.5, 0], ["F", "8h", 0.3579, 0.8579, 0], ["F", "32m", 0.101, 0.2054, 0.382]], "relaxed_in": "r²SCAN", "starting_structure": "a calculated one from the Alexandria database"}, "ground_state": {"method": "r²SCAN", "program": "dft", "energy_above_hull_meV_per_atom": 115, "magnetic_order": "antiferromagnetic"}, "notes_on_the_results": {"notes": ["Those differ slightly, which adds to the error of any difference between the runs, and can by itself fail a check.", "The calculation in r²SCAN gave no ordering temperature. The couplings were to be fitted to the energies of collinear orders. 14 runs were made, in cells of up to 56 atoms, of which 4 are left out, for moments that changed their sizes or directions. The k-meshes have 16 to 27 points. That leaves too few to fix the couplings, so there are no values. Spins that turn over or change size with their order don't follow a Heisenberg model.", "The remaining notes are on the crystal's structure and ground state.", "Without a U, the gap in r²SCAN of a compound with moments on an open d shell can be several times too narrow."]}, "run_times": {"this_calculation": ["r²SCAN single point, 2 runs (28 atoms, 3×3×3 k-mesh, spin-polarised): 20 to 22 s each on 4 vCPUs (AMD EPYC).", "r²SCAN single point, 12 runs (56 atoms, spin-polarised): from 11 s to 29 s (both of those: 16 k-points) on 16 vCPUs (AMD EPYC), summing to 3.9 min.", "r²SCAN single point, 2 runs (28 atoms, 3×3×3 k-mesh, spin-polarised): 3.0 to 3.3 min each on 4 vCPUs (AMD EPYC).", "r²SCAN single point, 2 runs (56 atoms, 16 k-points, spin-polarised): 72 s to 1.9 min each on 16 vCPUs (AMD EPYC).", "Together these used 2.3 vCPU-hours."]}}